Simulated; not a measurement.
{"what": "The least recoil energy that knocks Br off a surface, as in sputtering and in the ion step of plasma atomic layer etching", "surface": "bare Si(100), with buckled dimers (p(2×2)), then modified (added Br: 4 in the cell, or 3.4 per nm²)", "kick": "It's given to the Br atom, along the outward normal.", "series": "Other records change the material, its ending, the modifier, its coverage, the kicked atoms or the angle.", "method": "Born–Oppenheimer molecular dynamics in plane-wave PAW DFT, with r²SCAN in VASP, a cutoff of 400 eV and no dipole correction. It has a shifted 2×2 mesh, Gaussian smearing of 0.08 eV, whose free energy it follows, and the PAW files Br, H and Si.", "search": "The kicked atoms are given one common velocity, and the rest start still, at 0 K. Velocity Verlet moves them on VASP's forces, with no thermostat and a time step that keeps each move under about 0.1 Å. As bonds stretch, the electrons are solved again from spin-polarised starts, and a lower state is taken. A trial near the threshold then goes back to about where that state became the lower. The energy that it still gains is added to the outward motion of the kicked atoms and their ligands. A trial ends once the leading atom has turned back, or has come clear, with whatever it carries, by 2.5 Å more than the covalent radii's sum and at least 4 Å, or by 0.8 Å less once it's over the whole slab and pulled by under 0.2 eV/Å. One that does neither in 1.6 ps or 700 steps, or that nears the slab's next image, counts as not leaving. One that is clear counts as leaving if it has energy to spare. That is its kinetic energy along the normal, less the binding that remains and the numerical drift of the total energy, of which a hot molecule, or one with atoms that weren't kicked, is charged only its rise's share. The binding comes from the slab and the fragment calculated apart, each neutral and as it stands. Kicks are tried until one that takes it off and one that doesn't lie within 6%. That assumes that a stronger kick never does less, which can fail where the atom runs into others or can take them with it. Where that seemed likely, a weaker kick was tried too.", "limits": "This is one site and one direction, and counts only the first flight. What leaves is taken to be neutral, and the electrons stay in their lowest state that was found. Their total spin is free to change, which a real flight may be too quick for, and would then cost more. There are no vibrations, which would spread the threshold, and no spin–orbit coupling, which would lower it for a heavy open-shell atom. It isn't the ion energy at which sputtering begins, since an ion passes on only part of its energy, and that has to be turned outwards.", "check_against_measurements": "Three thresholds in r²SCAN were checked against electron-beam damage. A threshold's largest part is the energy to free an atom, which was checked by 24 elements' cohesive energies, without zero-point or spin–orbit terms. In r²SCAN those are a mean of 0.36 eV (6%) off, and the differences between elements 0.51 eV (25%), of which 94% have the right sign. The three thresholds meet the marks that were set beforehand, but those differences miss theirs, of 20%, so a comparison between elemental solids is rough. Its bonds to other elements weren't checked.", "slab": "Br₄H₁₆Si₅₆, over 118 Å². The slab was cut from the bulk crystal, with 7 atomic layers and an H-capped back. The lowest 2 layers and their H are held. Of the surface before its modification: The p(2×2) buckling stands in for the real face's closely related c(4×2). The modified layer is the lowest, in r²SCAN+rVV10 in our DFT code, of those that learned potentials proposed after 5,121 trial structures. A plasma leaves a layer that is less ordered, and often thicker. Its lattice is r²SCAN+rVV10's, from our DFT code. Its free atoms were relaxed in r²SCAN in VASP, to a largest force of 0.03 eV/Å.", "threshold_in_r²SCAN": {"eV": 4.74, "between_eV": [4.499, 4.746], "found": "where the spare energy vanishes, by interpolation", "the_Br_leaves_just_above_it_as": "Br", "ratio_to_the_frozen_removal_energy": 1.31}, "the_kicked_atoms": {"about": "In r²SCAN, before the kick. Bonds are judged by distance, up to 1.25 times the covalent radii's sum, but none is counted between a compound's cations, and only one for an H on a non-metal. Bader's charges scatter by about 0.1 e between like atoms, and divide a bond between the host's own atoms unreliably.", "kicked_mass_Da": 79.9, "depth_of_the_Br_under_the_highest_atom_Å": 0.0, "bonds_to_the_rest_Å": {"Br–Si": [2.23]}, "Bader_charges_e": {"the_kicked_Br": -0.66, "mean_of_the_atoms_that_hold_it": {"Si": 0.56}}, "the_slab's_gap_on_these_k_points_eV": 0.78}, "frozen_removal_energy": {"about": "The energy to take the kicked atoms far away with every atom frozen, theirs and the slab's, as single points on the r²SCAN structure. The slab and the free atoms are each neutral, and each the lowest that a few starting spins led to. The other methods start from r²SCAN's electronic states, and only rVV10 has long-range dispersion. Nothing relaxes, so it's more than a desorption energy.", "eV": {"r²SCAN": 3.62, "r²SCAN+rVV10": 3.75, "PBEsol": 3.8, "RPBE": 3.25, "HSE06": 3.56}, "the_methods": "agree that it costs energy", "spread_eV": 0.55, "spread_%_of_r²SCAN's": 15.2, "moments_in_r²SCAN_μB": {"free Br": 1, "the slab that is left": 1.0}}, "trials_in_r²SCAN": [{"kick_eV": 4.499, "outcome": "Br comes clear, but would fall back", "after_fs": 215, "steps_calculated": 64, "highest_rise_Å": 3.01, "kinetic_energy_along_the_normal_eV": 0.12, "binding_that_remains_eV": 0.33, "spare_eV": -0.24, "gained_by_changes_of_spin_state_eV": 0.02, "drift_of_the_total_energy_%_of_the_kick": 0.6}, {"kick_eV": 4.746, "outcome": "Br leaves", "after_fs": 177, "steps_calculated": 53, "highest_rise_Å": 3.1, "kinetic_energy_along_the_normal_eV": 0.38, "binding_that_remains_eV": 0.34, "spare_eV": 0.0, "gained_by_changes_of_spin_state_eV": 0.02, "drift_of_the_total_energy_%_of_the_kick": 0.7}, {"kick_eV": 5.007, "outcome": "Br leaves", "after_fs": 156, "steps_calculated": 46, "highest_rise_Å": 3.13, "kinetic_energy_along_the_normal_eV": 0.67, "binding_that_remains_eV": 0.37, "spare_eV": 0.27, "gained_by_changes_of_spin_state_eV": 0.04, "drift_of_the_total_energy_%_of_the_kick": 0.7}, {"kick_eV": 5.364, "outcome": "Br leaves", "after_fs": 137, "steps_calculated": 42, "highest_rise_Å": 3.13, "kinetic_energy_along_the_normal_eV": 1.07, "binding_that_remains_eV": 0.38, "spare_eV": 0.66, "gained_by_changes_of_spin_state_eV": 0.03, "drift_of_the_total_energy_%_of_the_kick": 0.7}], "the_slowest_flight_that_left": {"about": "In r²SCAN, after the kick of 4.746 eV. The rise, the kinetic energy and the pull are along the normal, for the centre of mass of the kicked atoms with any ligands that hung on them, less any that have broken away. Their moment is that within the PAW spheres, which hold only part of it.", "columns": ["fs", "rise_Å", "kinetic_energy_eV", "the_cell's_potential_energy_eV", "pull_back_eV_per_Å", "moment_μB"], "rows": [[16.28, 0.53, 3.9, 0.78, 2.3, 0.0], [35.22, 1.06, 2.67, 1.78, 2.24, 0.0], [58.12, 1.58, 1.61, 2.79, 1.87, 0.0], [85.95, 2.05, 0.9, 3.48, 1.02, 0.31], [121.72, 2.52, 0.57, 3.83, 0.48, 0.42], [169.41, 3.02, 0.39, 3.88, 0.22, 0.45]], "hardest_pull_eV_per_Å": 2.34, "at_a_rise_of_Å": 0.8, "as_Br_comes_clear": {"angle_from_the_normal_deg": 24, "kinetic_energy_of_its_sideways_motion_eV": 0.08, "kinetic_energy_of_the_slab_eV": 0.44, "largest_move_of_an_atom_of_the_slab_Å": 0.66}}, "least_energy_of_a_particle_that_could_give_the_kick": {"about": "By the kinematics of one elastic head-on collision, from the r²SCAN threshold. They hold only for one direct hit from behind the atom, as by an electron that has crossed a thin foil, and aren't thresholds for a plasma's ions.", "an_ion_eV": {"He": 26.1, "Ne": 7.36, "Ar": 5.34, "Kr": 4.74, "Xe": 5.04}, "an_electron_keV": 151.0}, "tests_of_the_method": {"The frozen removal energy in r²SCAN on a Γ-centred 3×3 mesh": {"eV": 3.62, "difference_eV": 0.0, "difference_%": 0.0}}, "structure": {"about": "In Å, with atoms counted from 0.", "cell": [[10.872, 0.0, 0.0], [0.0, 10.872, 0.0], [0.0, 0.0, 25.0]], "symbols": ["Si", "Si", "Si", "Si", "Si", "Si", "Si", "Si", "Si", "Si", "Si", "Si", "Si", "Si", "Si", "Si", "H", "H", "H", "H", "H", "H", "H", "H", "H", "H", "H", "H", "H", "H", "H", "H", "Si", "Si", "Si", "Si", "Si", "Si", "Si", "Si", "Si", "Si", "Si", "Si", "Si", "Si", "Si", "Si", "Si", "Si", "Si", "Si", "Si", "Si", "Si", "Si", "Si", "Si", "Si", "Si", "Si", "Si", "Si", "Si", "Si", "Si", "Si", "Si", "Si", "Si", "Si", "Si", "Br", "Br", "Br", "Br"], "positions": [[5.436, 5.436, 2.928], [8.154, 8.154, 2.928], [5.436, 0.0, 2.928], [8.154, 2.718, 2.928], [0.0, 5.436, 2.928], [2.718, 8.154, 2.928], [0.0, 0.0, 2.928], [2.718, 2.718, 2.928], [9.513, 6.795, 4.287], [1.359, 9.513, 4.287], [9.513, 1.359, 4.287], [1.359, 4.077, 4.287], [4.077, 6.795, 4.287], [6.795, 9.513, 4.287], [4.077, 1.359, 4.287], [6.795, 4.077, 4.287], [4.622, 4.638, 2.007], [6.25, 6.233, 2.007], [7.356, 7.339, 2.007], [8.951, 8.968, 2.007], [4.644, 10.056, 2.0], [6.227, 0.815, 2.0], [7.338, 1.927, 2.0], [8.969, 3.509, 2.0], [0.791, 6.251, 2.0], [10.08, 4.62, 2.0], [3.533, 8.945, 2.0], [1.903, 7.362, 2.0], [0.814, 0.798, 2.007], [10.057, 10.074, 2.007], [1.92, 1.904, 2.007], [3.515, 3.532, 2.007], [8.171, 5.414, 5.644], [0.037, 8.115, 5.644], [8.145, 0.011, 5.646], [10.835, 2.756, 5.644], [2.701, 5.458, 5.644], [5.397, 8.183, 5.642], [2.726, 10.86, 5.646], [5.474, 2.689, 5.643], [1.365, 6.78, 7.099], [4.054, 9.516, 7.085], [1.343, 1.377, 6.918], [4.096, 4.08, 6.906], [6.776, 6.792, 6.906], [9.529, 9.495, 6.917], [6.817, 1.355, 7.084], [9.507, 4.092, 7.1], [0.001, 5.435, 8.516], [2.703, 8.163, 8.505], [0.001, 0.0, 8.258], [2.706, 2.752, 8.216], [5.436, 5.436, 8.249], [8.166, 8.119, 8.216], [5.436, 10.871, 8.458], [8.169, 2.708, 8.505], [4.143, 6.73, 9.739], [6.851, 9.426, 9.695], [4.02, 1.445, 9.695], [6.729, 4.141, 9.738], [9.476, 6.922, 9.748], [1.203, 9.5, 9.795], [9.67, 1.372, 9.795], [1.396, 3.949, 9.748], [3.183, 4.934, 10.927], [5.966, 7.635, 10.936], [1.964, 0.704, 10.513], [4.907, 3.235, 10.936], [7.69, 5.936, 10.926], [10.423, 8.549, 11.211], [8.909, 10.165, 10.509], [0.449, 2.321, 11.212], [8.282, 5.406, 13.012], [2.59, 5.467, 13.012], [5.423, 2.562, 13.002], [5.461, 8.301, 13.008]], "held_atoms": [0, 1, 2, 3, 4, 5, 6, 7, 8, 9, 10, 11, 12, 13, 14, 15, 16, 17, 18, 19, 20, 21, 22, 23, 24, 25, 26, 27, 28, 29, 30, 31], "kicked_atoms": [72], "direction_of_the_kick": [0, 0, 1], "moves_of_over_0.2_Å_by_the_end_of_the_trial_at_4.746_eV": {"Si 53": [0.06, 0.04, 0.22], "Si 57": [-0.06, -0.08, 0.18], "Si 60": [-0.09, -0.28, 0.24], "Si 61": [0.21, 0.03, -0.02], "Si 65": [-0.01, -0.04, 0.32], "Si 68": [-0.02, -0.13, 0.48], "Si 69": [-0.14, 0.15, -0.63], "Si 70": [-0.19, 0.17, 0.2], "Br 72": [-0.42, 0.4, 3.1], "Br 75": [-0.2, 0.2, 0.22]}}, "run_times": ["r²SCAN relaxation in VASP (76 atoms): 192 s on 32 vCPUs (Intel Xeon).", "single point in VASP (r²SCAN), 8 runs (75 to 76 atoms): 53 to 627 s each on 32 vCPUs (AMD EPYC, Intel Xeon).", "single points of a free atom or molecule in VASP, in several spin states (r²SCAN) (1 atoms): 54 s on 16 vCPUs (AMD EPYC).", "a leg of a r²SCAN trajectory in VASP, 5 runs (76 atoms): 1,393 to 4,968 s each on 32 vCPUs (AMD EPYC, Intel Xeon).", "single points in VASP (r²SCAN, r²SCAN+rVV10, PBEsol, RPBE), 2 runs (75 to 76 atoms): 348 to 362 s each on 32 vCPUs (AMD EPYC, Intel Xeon).", "single points of a free atom or molecule in VASP, in several spin states (r²SCAN, r²SCAN+rVV10, PBEsol, RPBE) (1 atoms): 83 s on 16 vCPUs (AMD EPYC).", "r²SCAN single point in VASP, with Bader's charges by critic2 (76 atoms): 287 s on 32 vCPUs (AMD EPYC).", "single points in VASP (r²SCAN, HSE06), 2 runs (75 to 76 atoms): 805 to 923 s each on 32 vCPUs (AMD EPYC).", "single points of a free atom or molecule in VASP, in several spin states (r²SCAN, HSE06) (1 atoms): 62 s on 16 vCPUs (Intel Xeon)."]}